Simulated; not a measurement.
{"series": "Ions by the loss of Cl from CHₙClBr, in the gas", "what_changes": "the number of H ligands, n", "about": "These values are gathered from the members' own records, and the series may have further members that aren't given here. A pair of members is compared in the methods that have both. The methods disagree on it if two put it in opposite orders, each by more than any stated margin, and it's otherwise too close to tell if one is within that margin. Signs are counted likewise. A percentage is null where the mean size is within the margin. Agreement between methods doesn't show that they're right.", "quantities": [{"quantity": "the threshold at 0 K of dissociative attachment, with the electron on what is lost, in eV", "methods_and_checks": ["A threshold is the least energy that an electron has to bring for the parts at rest, with no barrier or resonance calculated, and a negative one means that the step gives out energy. Single points in PySCF, in a triple-zeta basis with diffuse functions (quadruple zeta for CCSD(T)), on ωB97X-D3(BJ) structures, with a shared spin–orbit shift and, unless the value is vertical, zero-point energy. A member may never have been made. Each ion has the lowest form that any start reached. Other isomers weren't searched for, and may lie lower. Thresholds of attachment aren't checked against measurements."], "members": [{"member": "e⁻ + CClBr → CBr + Cl⁻", "ωB97M-V": -0.16, "PBE0-D3(BJ)": -0.09, "r²SCAN-D4": -0.15, "B2GP-PLYP-D3(BJ)": -0.22, "CCSD(T)": -0.19}, {"member": "e⁻ + CHClBr → CHBr + Cl⁻", "note": "The methods disagree on the spin of CHBr: the triplet is lower in PBE0-D3(BJ), by up to 0.05 eV. The relaxed CHBr is taken as the singlet in every method. In the reference determinant of CCSD(T), CHBr is a mixture of spins (⟨S²⟩ is 0.43, against 0.00 for a pure singlet), which makes CCSD(T) less sure.", "ωB97M-V": 0.07, "PBE0-D3(BJ)": 0.42, "r²SCAN-D4": 0.23, "B2GP-PLYP-D3(BJ)": 0.17, "CCSD(T)": 0.06}, {"member": "e⁻ + CH2ClBr → CH2Br + Cl⁻", "ωB97M-V": -0.19, "PBE0-D3(BJ)": -0.18, "r²SCAN-D4": -0.35, "B2GP-PLYP-D3(BJ)": -0.22, "CCSD(T)": -0.19}], "agreement": {"margin": 0.05, "all methods": {"on_each_member's_sign": {"agree": 3, "disagree": 0}, "on_each_pair's_order": {"agree": 2, "disagree": 0, "too_close_to_tell": 1}}, "PBE0-D3(BJ) against ωB97M-V": {"on_each_member's_sign": {"agree": 3, "disagree": 0}, "on_each_pair's_order": {"agree": 2, "disagree": 0, "too_close_to_tell": 1}, "mean_difference": 0.143, "mean_absolute_difference_as_percent_of_the_mean_size": 102.4, "mean_absolute_difference_in_changes_between_members_as_percent_of_their_mean_size": 130.8}, "r²SCAN-D4 against ωB97M-V": {"on_each_member's_sign": {"agree": 3, "disagree": 0}, "on_each_pair's_order": {"agree": 2, "disagree": 0, "too_close_to_tell": 1}, "mean_difference": 0.00333, "mean_absolute_difference_as_percent_of_the_mean_size": 78.6, "mean_absolute_difference_in_changes_between_members_as_percent_of_their_mean_size": 123.1}, "B2GP-PLYP-D3(BJ) against ωB97M-V": {"on_each_member's_sign": {"agree": 3, "disagree": 0}, "on_each_pair's_order": {"agree": 2, "disagree": 0, "too_close_to_tell": 1}, "mean_difference": 0.00333, "mean_absolute_difference_as_percent_of_the_mean_size": 45.2, "mean_absolute_difference_in_changes_between_members_as_percent_of_their_mean_size": 61.5}, "CCSD(T) against ωB97M-V": {"on_each_member's_sign": {"agree": 3, "disagree": 0}, "on_each_pair's_order": {"agree": 2, "disagree": 0, "too_close_to_tell": 1}, "mean_difference": -0.0133, "mean_absolute_difference_as_percent_of_the_mean_size": 9.5, "mean_absolute_difference_in_changes_between_members_as_percent_of_their_mean_size": 11.5}}}, {"quantity": "the threshold at 0 K of dissociative ionisation, in eV", "methods_and_checks": ["A threshold is the least energy that an electron has to bring for the parts at rest, with no barrier or resonance calculated, and a negative one means that the step gives out energy. Single points in PySCF, in a triple-zeta basis with diffuse functions (quadruple zeta for CCSD(T)), on ωB97X-D3(BJ) structures, with a shared spin–orbit shift and, unless the value is vertical, zero-point energy. A member may never have been made. Each ion has the lowest form that any start reached. Other isomers weren't searched for, and may lie lower. The check that follows covers only the members that are marked as within it. On 16 measured thresholds of dissociative ionisation (of halomethanes, three hydrides and three carbonyls), ωB97M-V is off by a mean of 0.25 eV (2.1%), which passes the limit of 3% that was set beforehand, as do its trends."], "members": [{"member": "e⁻ + CClBr → CBr⁺ + Cl + 2 e⁻", "note": "It's within the check.", "ωB97M-V": 12.11, "PBE0-D3(BJ)": 12.34, "r²SCAN-D4": 12.36, "B2GP-PLYP-D3(BJ)": 12.01, "CCSD(T)": 11.96}, {"member": "e⁻ + CHClBr → CHBr⁺ + Cl + 2 e⁻", "ωB97M-V": 12.64, "PBE0-D3(BJ)": 12.77, "r²SCAN-D4": 12.73, "B2GP-PLYP-D3(BJ)": 12.52, "CCSD(T)": 12.53}, {"member": "e⁻ + CH2ClBr → CH2Br⁺ + Cl + 2 e⁻", "note": "It's within the check.", "ωB97M-V": 11.96, "PBE0-D3(BJ)": 12.05, "r²SCAN-D4": 12.01, "B2GP-PLYP-D3(BJ)": 11.86, "CCSD(T)": 11.9}], "agreement": {"margin": 0.05, "all methods": {"on_each_member's_sign": {"agree": 3, "disagree": 0}, "on_each_pair's_order": {"agree": 3, "disagree": 0}}, "PBE0-D3(BJ) against ωB97M-V": {"on_each_member's_sign": {"agree": 3, "disagree": 0}, "on_each_pair's_order": {"agree": 3, "disagree": 0}, "mean_difference": 0.15, "mean_absolute_difference_as_percent_of_the_mean_size": 1.2, "mean_absolute_difference_in_changes_between_members_as_percent_of_their_mean_size": 20.6}, "r²SCAN-D4 against ωB97M-V": {"on_each_member's_sign": {"agree": 3, "disagree": 0}, "on_each_pair's_order": {"agree": 3, "disagree": 0}, "mean_difference": 0.13, "mean_absolute_difference_as_percent_of_the_mean_size": 1.1, "mean_absolute_difference_in_changes_between_members_as_percent_of_their_mean_size": 29.4}, "B2GP-PLYP-D3(BJ) against ωB97M-V": {"on_each_member's_sign": {"agree": 3, "disagree": 0}, "on_each_pair's_order": {"agree": 3, "disagree": 0}, "mean_difference": -0.107, "mean_absolute_difference_as_percent_of_the_mean_size": 0.9, "mean_absolute_difference_in_changes_between_members_as_percent_of_their_mean_size": 2.9}, "CCSD(T) against ωB97M-V": {"on_each_member's_sign": {"agree": 3, "disagree": 0}, "on_each_pair's_order": {"agree": 3, "disagree": 0}, "mean_difference": -0.107, "mean_absolute_difference_as_percent_of_the_mean_size": 0.9, "mean_absolute_difference_in_changes_between_members_as_percent_of_their_mean_size": 13.2}}}, {"quantity": "the threshold at 0 K of dissociative attachment, with the electron on what remains, in eV", "methods_and_checks": ["A threshold is the least energy that an electron has to bring for the parts at rest, with no barrier or resonance calculated, and a negative one means that the step gives out energy. Single points in PySCF, in a triple-zeta basis with diffuse functions (quadruple zeta for CCSD(T)), on ωB97X-D3(BJ) structures, with a shared spin–orbit shift and, unless the value is vertical, zero-point energy. A member may never have been made. Each ion has the lowest form that any start reached. Other isomers weren't searched for, and may lie lower. Thresholds of attachment aren't checked against measurements."], "members": [{"member": "e⁻ + CClBr → CBr⁻ + Cl", "ωB97M-V": 1.97, "PBE0-D3(BJ)": 1.88, "r²SCAN-D4": 1.8, "B2GP-PLYP-D3(BJ)": 1.82, "CCSD(T)": 1.88}, {"member": "e⁻ + CHClBr → CHBr⁻ + Cl", "ωB97M-V": 2.23, "PBE0-D3(BJ)": 2.35, "r²SCAN-D4": 2.27, "B2GP-PLYP-D3(BJ)": 2.2, "CCSD(T)": 2.11}, {"member": "e⁻ + CH2ClBr → CH2Br⁻ + Cl", "ωB97M-V": 2.5, "PBE0-D3(BJ)": 2.61, "r²SCAN-D4": 2.52, "B2GP-PLYP-D3(BJ)": 2.49, "CCSD(T)": 2.43}], "agreement": {"margin": 0.05, "all methods": {"on_each_member's_sign": {"agree": 3, "disagree": 0}, "on_each_pair's_order": {"agree": 3, "disagree": 0}}, "PBE0-D3(BJ) against ωB97M-V": {"on_each_member's_sign": {"agree": 3, "disagree": 0}, "on_each_pair's_order": {"agree": 3, "disagree": 0}, "mean_difference": 0.0467, "mean_absolute_difference_as_percent_of_the_mean_size": 4.8, "mean_absolute_difference_in_changes_between_members_as_percent_of_their_mean_size": 39.6}, "r²SCAN-D4 against ωB97M-V": {"on_each_member's_sign": {"agree": 3, "disagree": 0}, "on_each_pair's_order": {"agree": 3, "disagree": 0}, "mean_difference": -0.0367, "mean_absolute_difference_as_percent_of_the_mean_size": 3.4, "mean_absolute_difference_in_changes_between_members_as_percent_of_their_mean_size": 39.6}, "B2GP-PLYP-D3(BJ) against ωB97M-V": {"on_each_member's_sign": {"agree": 3, "disagree": 0}, "on_each_pair's_order": {"agree": 3, "disagree": 0}, "mean_difference": -0.0633, "mean_absolute_difference_as_percent_of_the_mean_size": 2.8, "mean_absolute_difference_in_changes_between_members_as_percent_of_their_mean_size": 26.4}, "CCSD(T) against ωB97M-V": {"on_each_member's_sign": {"agree": 3, "disagree": 0}, "on_each_pair's_order": {"agree": 3, "disagree": 0}, "mean_difference": -0.0933, "mean_absolute_difference_as_percent_of_the_mean_size": 4.2, "mean_absolute_difference_in_changes_between_members_as_percent_of_their_mean_size": 9.4}}}]}